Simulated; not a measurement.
{"formula": "YPSe3S", "space_group": "P-1", "property": "point defect", "of": {"defect": "interstitial Y"}, "method": {"name": "HSE06 supercell at one k-point, with the atoms held where r²SCAN+rVV10 left them after a search in PBEsol, and corrected for its size", "program": "VASP 6.6.1, with our DFT code for the band gap and the permittivities, and pydefect 0.10.1 for the correction"}, "notes": ["Charges from +3 to −1 were calculated, in a supercell of 48 atoms whose images lie 11.0 Å apart. There, at one mean-value k-point, away from Γ, VASP relaxed 15 defect structures with PBEsol, and then, with r²SCAN+rVV10, the best at each charge that the defect held. A relaxation stops, often at its first step in the second functional, once it is predicted to gain under 4 meV more in the first or 8 meV in the second, and that gain is counted. One that runs out of steps may have up to 50 meV left. The size correction (after Kumagai and Oba) uses a static permittivity of 5.5 to 10.8 by axis.", "Each charge's spin was chosen at a k-point that splits degenerate levels, and in PBEsol unless another came close there, so a higher one may be the true one. Only its likeliest places were calculated, so a lower one may have been missed. Only the nearest neighbours are listed, so longer bonds may be left out.", "The remaining notes are on the crystal's structure and ground state.", "The gap in r²SCAN+rVV10 is typically 20 to 30% too narrow, by our tests."], "caution": "Some of these results are doubtful; see the notes after them.", "structure": {"cell": {"a": 6.664, "b": 6.819, "c": 7.162, "alpha": 84.92, "beta": 88.39, "gamma": 80.21}, "sites": [["Y", "2i", 0.2122, 0.1963, 0.0662], ["P", "2i", 0.3076, 0.7704, 0.7986], ["Se", "2i", 0.0753, 0.0421, 0.7341], ["Se", "2i", 0.1225, 0.533, 0.7679], ["Se", "2i", 0.4276, 0.2614, 0.3846], ["S", "2i", 0.3949, 0.7772, 0.0727]], "relaxed_in": "r²SCAN+rVV10", "starting_structure": "a calculated one from the Open Quantum Materials Database"}, "values": {"host_band_gap_eV": 2.15, "stable_charges": [3, 1, 0], "further_charges_may_be_stable": true, "transition_levels": [{"charges": "+3/+1", "above_valence_band_eV": 0.73, "below_conduction_band_eV": 1.42}, {"charges": "+1/0", "above_valence_band_eV": null, "below_conduction_band_eV": null}]}, "ground_state": {"method": "r²SCAN+rVV10", "program": "our DFT code", "energy_above_hull_meV_per_atom": 15, "magnetic_order": "none"}, "notes_on_the_results": {"notes": ["VASP then ran HSE06 on five of the defect's structures and on the perfect cell, with the atoms held. Those are the states that were stable in r²SCAN or might become so, and the hybrid hasn't tested any other charge. The valence-band top is the perfect cell's highest level, moved by r²SCAN's step from its k-point to the true top, and the gap of 2.1 eV is HSE06's by our DFT code.", "A carrier that is widely spread in r²SCAN isn't shown to be localised in the hybrid. In so small a cell its exchange with itself and the size correction then make its level too deep, so that isn't settled.", "As the Fermi level rises through the gap, the defect's charge goes from +3 to +1, then 0. (+3/+1) lies 0.73 eV above the valence-band top and 1.42 eV below the conduction-band bottom. It takes more than one electron at once, but there the charge +2 lies 0.06 eV higher, so near that a negative U isn't shown. (+1/0) isn't settled, and came out 1.72 eV above the valence-band top and 0.43 eV below the conduction-band bottom. No negative state was found to be stable in the gap (though the crossing (0/−1) lies only 0.44 eV inside the conduction band).", "Counting from the valence-band top, the study from r²SCAN+rVV10's energies, in the same gap, has (+3/+1) at 0.66 eV; (+1/0) at 1.81 eV.", "At a charge of +3, it has 1 S at 2.78 Å, 5 Se at 2.86 to 3.04 Å and 1 P at 3.30 Å. At a charge of +1, it has 6 Se at 2.65 to 3.18 Å and 1 S at 3.15 Å, and one P atom has moved 1.3 Å off its site. At a charge of 0, with one unpaired electron and 68% of the atoms' spin on two P, three Y and three Se, it has 6 Se at 2.68 to 3.15 Å and 1 S at 3.10 Å, and one P atom has moved 1.4 Å off its site.", "At a charge of +1 and −1 at least one starting structure didn't settle, or rearranged the whole cell, and is left out.", "The remaining notes are on the crystal's structure and ground state.", "Another structure of this formula, one from OQMD in space group P-1 too but with its atoms arranged differently, lies 13 meV per atom below the crystal."], "on_the_method": {"known_error": "This sort of defect wasn't checked systematically, but donors' levels deeper than 0.1 eV were 0.3 eV from measured ones on average, and anion vacancies' 0.5 eV."}}, "run_times": {"this_property": ["Our DFT code, r²SCAN single point (12 atoms, 36 k-points): 11 s on 4 vCPUs (AMD EPYC).", "Our DFT code, r²SCAN single point (12 atoms, 140 k-points): 12 s on 16 vCPUs (AMD EPYC).", "Our DFT code, r²SCAN single point with band energies, 2 runs (12 atoms, 36 k-points): 9 s (bands at 66 k-points) and 17 s (bands at 126 k-points) on 16 vCPUs (AMD EPYC).", "Our DFT code, r²SCAN single point with band energies, 3 runs (12 atoms): from 16 s (60 k-points, bands at 4 k-points) to 18 s (36 k-points, bands at 15 k-points) on 4 vCPUs (AMD EPYC), summing to 51 s.", "Our DFT code, HSE06 single point with band energies (12 atoms, 36 k-points, bands at 5 k-points): 3.5 min on 16 vCPUs (AMD EPYC).", "Our DFT code, r²SCAN DFPT Γ-point phonons, permittivity and Born charges with their ground state (12 atoms, 48 k-points, further k-points of its own for the field's response): 71 s on 16 vCPUs (Intel Xeon).", "pydefect, finite-size charge corrections, 24 runs: 2 to 5 s each on 4 vCPUs, summing to 70 s.", "Its runs, timed or not, include those on the perfect crystal, and the semilocal search for the defect's structures."]}}